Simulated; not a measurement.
{"formula": "Cu3Mo2O8(OH)2", "space_group": "P2_1/c", "property": "a calculation that gave no result", "of": {"calculation": "magnetocrystalline anisotropy", "settings": {"functional": "r2SCAN", "self-consistent": false}}, "method": {"name": "magnetocrystalline anisotropy, for the crystal as relaxed in r²SCAN+U (U = 3 eV on Cu and 2.7 eV on Mo)", "program": "dft"}, "notes": ["The remaining notes are on the crystal's structure and ground state.", "In our tests on ten oxides and oxychlorides of divalent Cu, the gap in r²SCAN with a U missed measured ones by 0.4 eV on average, and was from 1.0 too narrow to 0.4 too wide.", "r²SCAN+U can choose the wrong magnetic order, or give one to a crystal that really has none."], "caution": "The crystal's structure or ground state is in some doubt; see the notes after the results.", "structure": {"cell": {"a": 5.396, "b": 14.001, "c": 7.184, "beta": 129.43}, "sites": [["Cu", "2a", 0, 0, 0], ["Cu", "4e", 0.3787, 0.0935, 0.5179], ["Mo", "4e", 0.419, 0.6539, 0.3763], ["O", "4e", 0.039, 0.6295, 0.0892], ["O", "4e", 0.2088, 0.531, 0.8422], ["O", "4e", 0.2676, 0.113, 0.1229], ["O", "4e", 0.4418, 0.5907, 0.5966], ["O", "4e", 0.4554, 0.7231, 0.9376], ["H", "4e", 0.088, 0.5679, 0.8759]], "relaxed_in": "r²SCAN+U (U = 3 eV on Cu and 2.7 eV on Mo)", "starting_structure": "a measured one from the Crystallography Open Database"}, "ground_state": {"method": "r²SCAN+U", "program": "dft", "energy_above_hull_meV_per_atom": 0, "magnetic_order": "ferrimagnetic", "kind_of_order_is_decided_in_this_method": false}, "notes_on_the_results": {"notes": ["The anisotropy is not settled, since second variation couldn't be solved, and self-consistent runs alone aren't made for an order of so low a symmetry. The finest k-mesh has 24 points, with a smearing of 0.05 eV.", "The remaining notes are on the crystal's structure and ground state.", "The magnetic order is undecided, since the lowest states are too close to rank with confidence.", "The gap depends on the order: in r²SCAN+U and on the same k-points, another state, with opposed spins and no net moment, has a gap that is 0.05 eV wider."]}, "run_times": {"this_calculation": ["r²SCAN single point with force-theorem magnetic anisotropy, stopped by an error (34 atoms, 24 k-points, spin-polarised): 88 s on 16 vCPUs (AMD EPYC).", "r²SCAN single point (34 atoms, 24 k-points, spin-polarised): 40 s on 16 vCPUs (AMD EPYC).", "pymatgen, Ewald sums of magnetic dipoles: 2 s on 4 vCPUs (AMD EPYC).", "Together these used 34 vCPU-minutes."]}}